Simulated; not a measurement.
{"formula": "C14H12BF2NO2", "space_group": "Cc", "property": "Bader charges", "method": {"name": "r²SCAN+rVV10, with Bader's analysis of the density", "program": "our DFT code", "known_error": "In our tests on over 100 crystals, our DFT code's and VASP's mean charges of an element differed by 0.01 e in the median, and by about 0.3 e at most, in perchlorates, where our DFT code's match a calculation with all the electrons."}, "notes": ["Sites are numbered by element in the order of the structure's list, and are given only where an element's atoms differ by 0.05 e or more.", "A Bader charge is not an oxidation state: in a salt it's usually smaller, and in an alloy it also counts how the atoms share the space.", "Our own script averages the atoms' charges, and gives any maximum of the density on a bond between two like atoms of a non-metal or metalloid to those atoms.", "The remaining notes are on the crystal's structure and ground state.", "In a crystal of molecules, the gap in r²SCAN+rVV10 was typically 35 to 45% narrower than by G₀W₀ in our tests."], "structure": {"cell": {"a": 18.853, "b": 6.193, "c": 12.678, "beta": 125.51}, "sites": [["C", "4a", 0, 0.033, 0], ["C", "4a", 0.0369, 0.1873, 0.3783], ["C", "4a", 0.0472, -0.0061, 0.4453], ["C", "4a", 0.0799, 0.2123, 0.3192], ["C", "4a", 0.1027, 0.169, 0.955], ["C", "4a", 0.135, 0.0501, 0.3313], ["C", "4a", 0.1471, 0.1403, 0.8997], ["C", "4a", 0.225, 0.3273, 0.6991], ["C", "4a", 0.318, 0.3691, 0.5908], ["C", "4a", 0.3154, 0.4663, 0.1639], ["C", "4a", 0.3583, 0.271, 0.1817], ["C", "4a", 0.3637, 0.401, 0.5371], ["C", "4a", 0.4038, 0.2403, 0.1287], ["C", "4a", 0.4075, 0.4055, 0.0568], ["H", "4a", -0.0001, 0.1895, 0.0385], ["H", "4a", 0.0712, 0.3606, 0.2676], ["H", "4a", 0.1101, 0.3158, 1.0071], ["H", "4a", 0.1705, 0.0736, 0.2887], ["H", "4a", 0.1776, 0.298, 0.5956], ["H", "4a", 0.1917, 0.2633, 0.9106], ["H", "4a", 0.1906, 0.355, 0.7429], ["H", "4a", 0.2689, 0.1894, 0.7444], ["H", "4a", 0.2846, 0.2173, 0.5743], ["H", "4a", 0.356, 0.1458, 0.2392], ["H", "4a", 0.3636, 0.2756, 0.4775], ["H", "4a", 0.4381, 0.0898, 0.1457], ["B", "4a", 0.4659, 0.1413, 0.9651], ["O", "4a", 0.2726, 0.4793, 0.22], ["O", "4a", 0.4859, 0.1557, 0.8707], ["N", "4a", 0.457, 0.3739, 0.0062], ["F", "4a", 0.0335, 0.4648, 0.5773], ["F", "4a", 0.3888, 0.0284, 0.9114]], "relaxed_in": "r²SCAN+rVV10", "starting_structure": "a measured one from the Crystallography Open Database"}, "values": {"mean_charges_e": {"C": 0.17, "H": 0.08, "B": 2.45, "O": -1.27, "N": -1.53, "F": -0.86}, "charges_of_unlike_sites_e": {"C1": 0.6, "C2": 0.61, "C3": 0.01, "C4": -0.02, "C5": -0.03, "C6": -0.04, "C7": -0.02, "C8": 0.45, "C9": -0.02, "C10": 0.52, "C11": -0.01, "C12": -0.02, "C13": 0.0, "C14": 0.34, "H1": 0.14, "H2": 0.09, "H3": 0.09, "H4": 0.06, "H5": 0.03, "H6": 0.06, "H7": 0.06, "H8": 0.06, "H9": 0.07, "H10": 0.11, "H11": 0.1, "H12": 0.09, "O1": -1.16, "O2": -1.37}, "mean_basin_volumes_Å3": {"C": 10.5, "H": 6.3, "B": 1.1, "O": 14.7, "N": 12.0, "F": 15.1}}, "ground_state": {"method": "r²SCAN+rVV10", "program": "our DFT code", "energy_above_hull_meV_per_atom": 203, "magnetic_order": "none"}, "notes_on_the_results": {"notes": ["The basins leave out 2% of the cell, where the density is under 0.001 electrons per bohr³.", "The remaining notes are on the crystal's structure and ground state.", "Its volume ends 7% smaller than in the measured structure from which it began. The calculation leaves out thermal and zero-point expansion."]}, "run_times": {"this_property": ["Our DFT code, r²SCAN+rVV10 single point with Bader charges (64 atoms, 72 k-points): 40 s on 16 vCPUs (AMD EPYC)."]}}